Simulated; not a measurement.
{"film": "amorphous In–Ga–Zn oxide (In:Ga:Zn = 2:1:1)", "defect": "one added H", "method": "Plane-wave PAW DFT in VASP 6.6.1, with the potentials In_d, Ga_d_GW, Zn, O and H, at 450 eV, in a periodic amorphous cell of about 72 metal atoms, made self-consistent at the one k-point (¼, ¼, ¼). Each run begins with a rough one in PBEsol, which in a charged cell gives a BRMIX warning, as it starts from neutral atoms. Every run is a single point at a structure that r²SCAN relaxed in our DFT code, in a cell that a learned potential had quenched. A defect's structure is a minimum from a search about one site. It needn't be the lowest there, nor its charge the stable one. The cell has one defect for about 100 O, and a uniform background cancels any charge. Its O are matched to the perfect film's by the least movement, which also names any vacant site, and a distance from the defect is from the nearest of that site and its H. r²SCAN and LAK are meta-GGAs, and HSE06 is a screened hybrid. A quadrupole coupling, as NMR sees it, is C_Q = eQV_zz/h, where V_zz is the largest principal value in size of the electric field gradient at the nucleus, with the atoms at rest and no spin. η is that tensor's asymmetry, from 0 to 1, and near 1 the sign of C_Q means little. Q is 2.85783 for ²H, −25.58 for ¹⁷O, 772 for ¹¹⁵In, 107 for ⁷¹Ga and 122 for ⁶⁷Zn, in mb (Pyykkö, Mol. Phys. 116, 1328, 2018), the last good to 8%. The cores are frozen, so their polarisation is left out. The atoms described are any H, any hydroxyl's O, the nearest metal to any H on metal and, where electrons are trapped, the nearby metal or pair of metals whose spheres gain most s electrons in r²SCAN. Beside an H, those must also match the metals that hold the electrons in our DFT code. If that leaves no O or no metal, the most changed one is added, which is that within 4 Å whose 1s level the defect moves most, up or down. In, Ga and Zn count as bonded to O within 2.65, 2.35 and 2.5 Å, and to H within 2.45, 2.2 and 2.25, and H to O within 1.3.", "film's_making": "The film is modelled by 8 cubic, periodic and stoichiometric cells of 171 atoms, with no surface and no hydrogen of their own. A learned potential cooled each from a melt, at 10 K/ps from 1,900 to 700 K, at no pressure. r²SCAN relaxed the cells to zero pressure, though a cube keeps a shear stress of about 1 GPa, and aged them: it put a vacancy (neutral, and +2) or a proton at each O, or a hydride beside each metal atom, relaxed, undid that and relaxed again, and kept any form that was over 0.04 eV lower with no O–O or metal–metal bond. A wider search can still find lower ones. A sputtered or ALD film isn't made so, and its structure may differ.", "known_errors": "Against PySCF's r²SCAN with all electrons in 11 small molecules, the gradients at In, Ga and Zn were on average 10 to 12% too small with the usual potentials, and 2 to 4% with semicore ones, which free the next s and p shells. With either they were about 4% too small at O, and 3% too large at H. In four cells of amorphous InGaZnO₄, semicore potentials raised In's by 10%, Ga's by 9% and Zn's by 4%. No value here is corrected for that. In five defects' cells with the usual potentials, a cutoff of 600 eV or four k-points moved an element's in r²SCAN by under 1% on average. No larger cell was tried, and no second code has repeated a film.", "lab_check": "Against seven measured couplings of Zn, Ga and O in crystalline oxides and hydroxides, r²SCAN's median miss was 20%, which misses our bar of 15%, LAK's 20% and HSE06's 18%. r²SCAN's were 20 to 26% too small at three Ga, 43% at the one Zn, and up to 17% too large at three O. With semicore potentials, which we tried afterwards, its median miss was 18%. We found none at In or H, or in a film.", "series": "Quadrupole couplings: added H atoms in amorphous In–Ga–Zn oxide (In:Ga:Zn = 2:1:1)", "cell": {"name": "cell 4, site 151", "atoms_with_no_defect": "In36 Ga18 Zn18 O99", "side_Å": 13.0, "film's_density_g/cm³": 6.1}, "charge": "−1", "hydrogen_is": "a hydroxyl", "atoms_within_4_Å_of_the_defect_or_described_below,_by_their_numbers_in_this_cell,_xyz_in_Å": "H 171: 0.00 0.00 0.00; O 139: 0.58 0.63 -0.48; O 73: -1.02 -1.67 0.21; Ga 47: 1.73 -0.66 -1.54; O 119: -2.16 1.02 -0.47; Ga 51: -2.51 -0.78 -0.42; O 160: -0.72 1.61 2.05; In 11: 1.07 2.23 1.11; Ga 37: -1.06 2.10 -1.52; O 151: 0.33 -1.71 -2.19; O 154: 2.64 -1.22 0.02; O 74: 0.72 -1.55 2.60; Ga 40: -0.14 -3.03 -0.80; Zn 68: -0.91 -2.38 1.98; O 112: -1.01 0.85 -3.12; O 149: 0.64 2.91 -1.94; O 117: 2.99 1.98 0.12; In 2: -2.44 2.38 1.26; Ga 41: 2.37 2.27 -1.57; O 155: 2.35 0.79 -2.68; Zn 58: -1.10 -1.11 -3.37; O 150: -2.68 -1.47 -2.16; O 129: 1.83 1.40 2.98; In 28: 2.30 -2.62 1.76; O 158: -1.56 3.63 -0.29; O 92: 0.63 -3.85 0.87; In 33: 0.16 4.89 0.42", "about_this_form": ["This form is a minimum in r²SCAN, but not in HSE06. Relaxing it in HSE06 in our DFT code led to another structure, with a move of 0.9 Å and a formation energy about 0.1 eV lower. All values here, HSE06's included, are at r²SCAN's structure.", "In r²SCAN this form's highest filled level lies over the conduction edge or within 0.3 eV of it, so in a larger cell the band may take its electrons.", "Its H is bonded as at charge +1, and metals nearby trap the two further electrons. Except in Ga-rich films with no In, such forms nearly always lie over their site's form at +1 in HSE06, even with the Fermi level at the conduction edge."], "nuclei": [{"nucleus": "²H of atom 171", "is": "a hydroxyl's H", "neighbours_(and_how_many_O_each_metal_has)": "nearest O at 0.980 and 1.97 Å; its O has Ga at 2.03 Å (5 O), In at 2.30 Å (4 O)", "C_Q_MHz": {"r²SCAN": 0.25, "LAK": 0.249, "HSE06": 0.252}, "η": {"r²SCAN": 0.05, "LAK": 0.05, "HSE06": 0.05}}, {"nucleus": "¹⁷O of atom 139", "is": "a hydroxyl's O", "neighbours_(and_how_many_O_each_metal_has)": "Ga at 2.03 Å (5 O), In at 2.30 Å (4 O); H at 0.980 Å", "from_the_defect_Å": 0.98, "in_the_perfect_film": "Ga at 2.00 Å (5 O), Ga at 2.03 Å (5 O), Ga at 2.07 Å (6 O), In at 2.14 Å (6 O)", "moved_from_there_Å": 0.49, "in_the_perfect_film_in_r²SCAN": {"C_Q_MHz": 2.1, "η": 0.56}, "C_Q_MHz": {"r²SCAN": 5.34, "LAK": -5.43, "HSE06": 5.43}, "η": {"r²SCAN": 0.94, "LAK": 0.95, "HSE06": 0.91}}, {"nucleus": "¹¹⁵In of atom 11", "is": "a metal with a share of the trapped electrons", "neighbours": "O at 2.11, 2.18, 2.18 and 2.30 Å; nearest metal In at 2.89 Å", "from_the_defect_Å": 2.71, "in_the_perfect_film": "O at 2.06, 2.14, 2.18, 2.21, 2.21 and 2.56 Å; nearest metal Ga at 3.09 Å", "moved_from_there_Å": 2.02, "s_electrons_gained_in_r²SCAN": 0.14, "in_the_perfect_film_in_r²SCAN": {"C_Q_MHz": 279, "η": 0.44}, "C_Q_MHz": {"r²SCAN": 256, "LAK": 264, "HSE06": 271}, "η": {"r²SCAN": 0.5, "LAK": 0.47, "HSE06": 0.5}}, {"nucleus": "¹¹⁵In of atom 33", "is": "a metal with a share of the trapped electrons", "neighbours": "O at 2.19, 2.20, 2.23 and 2.25 Å; nearest metal In at 2.89 Å", "from_the_defect_Å": 4.91, "in_the_perfect_film": "O at 2.07, 2.11, 2.13, 2.16 and 2.40 Å; nearest metal Ga at 3.11 Å", "moved_from_there_Å": 0.54, "s_electrons_gained_in_r²SCAN": 0.09, "in_the_perfect_film_in_r²SCAN": {"C_Q_MHz": 345, "η": 0.91}, "C_Q_MHz": {"r²SCAN": -222, "LAK": -231, "HSE06": -240}, "η": {"r²SCAN": 0.89, "LAK": 0.86, "HSE06": 0.86}}], "other_atoms_within_4_Å": {"columns": "the atom (and its neighbours), its distance from the defect in Å, C_Q in MHz in the perfect film in r²SCAN, the same here in r²SCAN, LAK and HSE06, and η here in r²SCAN", "rows": ["O 73 (Ga2Zn, was InGa2Zn) 1.97 -2.76 3.95 3.71 4.08 0.88", "Ga 47 (5 O) 2.41 -6.3 -6.3 -6.7 -6.6 0.28", "O 119 (InGa2) 2.43 4.61 5.07 4.73 5.27 0.85", "Ga 51 (4 O) 2.66 8.5 8.3 8.3 8.6 0.63", "O 160 (In3) 2.70 4.81 3.63 3.28 3.90 0.60", "Ga 37 (5 O, was 6 O) 2.80 -15.9 -16.7 -17.2 -17.4 0.41", "O 151 (Ga3Zn, was Ga2Zn) 2.80 4.51 4.02 3.91 4.06 0.34", "O 154 (In3Ga) 2.91 -1.79 2.52 2.38 2.58 0.88", "O 74 (InGaZn, was In2GaZn) 3.12 -2.59 4.05 3.76 4.20 0.95", "Ga 40 (5 O) 3.13 24.0 -12.9 -12.9 -13.4 0.91", "Zn 68 (5 O) 3.23 -21.1 17.3 17.6 17.7 0.46", "O 112 (Ga2Zn2) 3.39 -2.77 -2.35 -2.28 2.42 1.00", "O 149 (InGa2Zn, was In2Ga2) 3.55 1.18 3.70 3.63 3.88 0.97", "O 117 (In2Ga) 3.59 3.94 3.21 3.00 -3.29 0.93", "In 2 (6 O) 3.64 156 -193 -193 -201 0.93", "Ga 41 (4 O, was 5 O) 3.64 12.5 20.0 20.0 20.7 0.41", "O 155 (InGa2Zn) 3.65 -1.44 -1.94 -1.89 -2.00 0.85", "Zn 58 (4 O) 3.72 -19.2 -14.3 -14.5 -14.8 0.20", "O 150 (GaZn3) 3.74 -2.99 -2.88 -2.80 -2.97 0.19", "O 129 (In4) 3.77 2.72 -2.26 -2.12 -2.36 0.72", "In 28 (6 O) 3.91 133 -159 -157 -166 0.73", "O 158 (In3Ga) 3.97 2.87 0.65 0.55 0.64 0.61", "O 92 (In2Ga2Zn) 4.00 2.82 3.07 3.06 3.04 0.83"]}, "run_times": ["r²SCAN ground state, with core levels and field gradients, in VASP, 2 runs (171 to 172 atoms): 604 to 772 s each on 16 vCPUs (AMD EPYC, Intel Xeon).", "LAK ground state, with core levels and field gradients, in VASP (172 atoms): 816 s on 16 vCPUs (AMD EPYC).", "HSE06 ground state, with core levels and field gradients, in VASP (172 atoms): 4,041 s on 16 vCPUs (Intel Xeon)."]}